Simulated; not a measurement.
{"formula": "BaBiO3", "space_group": "Pm-3m", "property": "orbital make-up of the electronic states", "method": {"name": "r²SCAN, with Löwdin's projections of the states", "program": "our DFT code", "known_error": "In our tests on 61 crystals, our DFT code and VASP agreed within 0.05 eV on a centre and 1 point on a share nine times in ten, but another choice of orbitals often changes a share by 10 to 60% of itself, and typically moves a centre by 0.1 eV, or by 0.3 for an early metal's d and 0.7 for a metal's p."}, "notes": ["Our DFT code projects the states on free atoms' orbitals, made orthogonal by Löwdin's method, and our own script averages over energy, so counts and shares are approximate.", "A shell's centre is the mean energy of the middle 80% of its filled states, over all its element's atoms, and its marks are the means around their 10% and 90% points. Its count includes its share of the bonds, so a formally empty shell has one too.", "What a shell has below the lowest energy that is counted, as in the 2s bands of N, O and F, is left out, so its count can be short.", "Energies are from the Fermi level, and states are counted down to −12 eV, or −17 for Ba 5p and Bi 6s. A shell may have gaps between its marks, so its centre is a mean and needn't be a level. Weight in a distant band can pull a mark far out, and the centre too.", "Densities of states are of both spins, and are converged to about 5%, except beside narrow peaks and in dips. Those at the Fermi level are averaged over about 0.1 eV, so beside a steep edge they take in its tail.", "The rest of the states lies in shells that aren't named, such as most elements' outer s, or in no orbital, as between the atoms. Most metals' empty p shells aren't projected on, so their neighbours' counts and shares take in part of that weight.", "The empty d shell of Ba is projected on for the shares, and not for the counts.", "The d shell of Ba is wide enough to take in part of the neighbours' states, so its weight at the Fermi level can be too high.", "These states are calculated without spin–orbit coupling, which would split Ba 5p and Bi 6p."], "caution": "The crystal's structure or ground state is in some doubt; see the notes after the results.", "structure": {"cell": {"a": 4.37}, "sites": [["Ba", "1a", 0, 0, 0], ["Bi", "1b", 0.5, 0.5, 0.5], ["O", "3c", 0, 0.5, 0.5]], "relaxed_in": "r²SCAN", "starting_structure": "a calculated one from the Materials Project"}, "values": {"filled_shells": {"Ba 5p": {"electrons_per_atom": 5.9, "centre_eV": -12.98, "lower_mark_eV": -13.1, "upper_mark_eV": -12.9}, "Bi 6s": {"electrons_per_atom": 1.3, "centre_eV": -9.01, "lower_mark_eV": -11.8, "upper_mark_eV": -1.0}, "Bi 6p": {"electrons_per_atom": 1.2, "centre_eV": -5.34, "lower_mark_eV": -7.3, "upper_mark_eV": -3.0}, "O 2p": {"electrons_per_atom": 5.1, "centre_eV": -3.44, "lower_mark_eV": -6.1, "upper_mark_eV": -2.3}}, "states_at_the_fermi_level_per_eV_per_atom": 0.16, "mean_states_per_eV_per_atom_in_ranges_from_the_fermi_level": {"−1.5 to 0 eV": 0.093, "−0.3 to 0 eV": 0.15, "0 to 0.3 eV": 0.15, "0 to 1.5 eV": 0.11}, "shares_at_the_fermi_level_percent": {"O 2p": 60, "Bi 6s": 27, "Bi 6p": 7, "the rest": 6}, "states_at_the_fermi_level_per_eV_per_atom_of_its_element": {"Ba 5d": 0.002, "Bi 6s": 0.21, "Bi 6p": 0.056, "O 2p": 0.16}}, "ground_state": {"method": "r²SCAN", "program": "our DFT code", "energy_above_hull_meV_per_atom": 27, "magnetic_order": "none"}, "notes_on_the_results": {"notes": ["Within 1.5 eV of the Fermi level the density of states, per eV and atom and averaged over about 0.1 eV, is highest (0.16) at −0.05 eV. It stays above half of that from −0.83 to +1.48 eV. Within 1.5 eV of the Fermi level it is lowest (0.058) at the lower end of that range.", "The remaining notes are on the crystal's structure and ground state.", "The crystal lies 27 meV per atom above another structure of this formula, a measured one (COD 2100570) in space group C2/m.", "By the formula's charges, its Bi has a partly filled s shell, so in the real crystal those ions may split into two valences and open a gap. In our tests BaBiO₃, SrBiO₃ and BiO₂ were metals with one Bi site, but had gaps in lower forms with two."]}, "run_times": {"this_property": ["Our DFT code, r²SCAN single point with density of states, 2 runs (5 atoms, 8×8×8 k-mesh, 15×15×15 k-mesh for the density of states): 6 to 8 s each on 4 vCPUs (AMD EPYC).", "Of these, the runs added for the analysis of the shells used 24 vCPU-seconds.", "Of these, the runs added for the analysis of the Fermi level used 32 vCPU-seconds."]}}